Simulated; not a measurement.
{"formula": "Ti3Bi2", "space_group": "R-3m", "property": "magnetic moments under pressure", "method": {"name": "r²SCAN, from cells of slightly less and more volume with the shape and atoms relaxed, at 0 K", "program": "dft", "known_error": "In our tests of r²SCAN on three strongly magnetic metals, the net moment's fall with pressure was within 12% of the measured one in two of them, but three times too small in YFe₂, and in 29 crystals whose d ln m/d ln V was 1 or more, another meta-GGA found no magnetic order in half, and typically differed by a factor of two in the rest."}, "notes": ["The values leave out spin–orbit coupling."], "caution": "Some of these results are doubtful; see the notes after them.", "structure": {"cell": {"a": 5.98, "c": 20.895}, "sites": [["Ti", "18h", 0.1644, 0.8356, 0.2196], ["Bi", "6c", 0, 0, 0.0991], ["Bi", "6c", 0, 0, 0.3332]], "relaxed_in": "r²SCAN", "starting_structure": "a calculated one, made by putting other elements into a structure from the Materials Project or the Crystallography Open Database and relaxing it with the learned potential PET-OMat"}, "values": {"log_moment_slope_with_log_volume": 3.1, "hydrostatic_bulk_modulus_GPa": 78.9}, "ground_state": {"method": "r²SCAN", "program": "dft", "energy_above_hull_meV_per_atom": 20, "magnetic_order": "antiferromagnetic"}, "notes_on_the_results": {"notes": ["With 2% less and more volume (steps of 0.02 in ln V), and the shape and atoms relaxed, in the same magnetic order, the pressure changes by +1.65 and −1.50 GPa, which is a bulk modulus of 78.9 GPa. Each 1% of volume changes a by 0.33% and c by 0.33%.", "The integral of the spin density's size, which is 0.42 μB per atom, changes by −6.25% when squeezed and by +6.15% when stretched, so d ln m/d ln V is 3.10.", "Its elastic constants didn't settle whether the structure is mechanically stable, and these results are for it with its symmetry kept.", "The remaining notes are on the crystal's structure and ground state.", "Only some starts reach its moments, and DFT often gives such a metal moments that the real one lacks, so this one's may not be real.", "In its magnetic order, a distortion strains the crystal by up to 1.0% and shifts atoms by up to 0.08 Å, which is averaged out in the structure that is given."]}, "run_times": {"this_property": ["r²SCAN relaxation in a fixed cell, 9 runs (10 atoms, 480 k-points, spin-polarised): from 90 s (1 step) to 4.0 min (4 steps) on 16 vCPUs (Intel Xeon), summing to 26 min."]}}